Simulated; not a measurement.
{"formula": "FrKPo2", "space_group": "P-6m2", "property": "electric field gradients and quadrupole couplings", "method": {"name": "r²SCAN+rVV10", "program": "dft", "known_error": "In our tests on 74 crystals, 83 quadrupole couplings of various elements lay typically 10% from the measured ones, and within 25% four times in five, though small ones can be far off."}, "notes": ["The gradients are for atoms at rest. Vzz is the tensor's principal value of largest size. A coupling is the size of eQVzz/h, for the isotope's tabulated quadrupole moment Q (Stone, IAEA, INDC(NDS)-0833, 2021).", "Spin–orbit coupling is left out, which can move the gradients at and beside Po. In our tests it moved some heavy elements' by next to nothing, and Bi's in Bi₂Se₃ by over half.", "We haven't compared a gradient at Fr and Po with measurement, so the known error doesn't cover it.", "The remaining notes are on the crystal's structure and ground state.", "Nearly all the compounds of Fr and Po from which the hull is built are copies of like elements' compounds, so a missing competing phase is likelier than usual.", "Without spin–orbit coupling, the gap in r²SCAN+rVV10 of a compound of Pb, Bi or Po can be far wider than the real one, as it is in PbTe and Bi₂Te₃.", "With spin–orbit coupling a gap in r²SCAN+rVV10 is usually too narrow, so it needn't be nearer the real one than the gap without."], "values": {"sites": {"Fr": {"Vzz_1e21_V_per_m2": -4.72, "asymmetry": 0.0}, "K": {"Vzz_1e21_V_per_m2": 0.22, "asymmetry": 0.0, "Vzz_axis": "along c", "isotope": "39K", "quadrupole_coupling_size_MHz": 0.317, "highest_NQR_line_MHz": 0.158}, "Po": {"Vzz_1e21_V_per_m2": 191, "asymmetry": 0.0}}}, "structure": {"cell": {"a": 5.881, "c": 7.031}, "sites": [["Fr", "1a", 0, 0, 0], ["K", "1d", "1/3", "2/3", 0.5], ["Po", "2i", "2/3", "1/3", 0.2885]], "relaxed_in": "r²SCAN+rVV10", "starting_structure": "a guess, made by putting other elements into another crystal's structure, with its cell estimated from like compounds, by learned potentials and a fit to DFT's volumes"}, "ground_state": {"method": "r²SCAN+rVV10", "program": "dft", "energy_above_hull_meV_per_atom": 67, "magnetic_order": "none"}, "notes_on_the_results": {"notes": ["The remaining notes are on the crystal's structure and ground state.", "Spin–orbit coupling takes the ground state's density of states at the Fermi level from 0.00 to 0.26 per eV per atom."]}, "run_times": {"this_property": ["r²SCAN+rVV10 single point with electric field gradients (4 atoms, 294 k-points): 26 s on 4 vCPUs (Intel Xeon)."]}}